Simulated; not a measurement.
{"formula": "SbBiSe3", "space_group": "Pnma", "property": "random alloy", "of": {"alloy": "(Sb1-xBix)2Se3", "x": 0.5}, "method": {"name": "r²SCAN+rVV10 on a special quasirandom cell of 80 atoms, at 0 K and without the entropy of mixing; the gap is HSE06's without spin–orbit coupling, self-consistent on one k-point, plus what a dense mesh adds in the end members, and with degenerate band edges averaged", "program": "The DFT code, and icet 4.0 for the arrangement", "known_error": "In our tests on 56 compounds of Tl, Pb or Bi, HSE06 without spin–orbit coupling missed the measured gap by 0.5 eV on average, and was usually too wide; in 15 alloys, mostly of tetrahedral semiconductors, its bowing was 0.2 eV off on average."}, "notes": ["A point with no name holds a band edge of an end member, and in the alloy may lie on a valley's slope.", "The distances are means over each shared site's 5 or 6 nearest atoms.", "Sb is spread evenly over 2 kinds of site, though real atoms may prefer one.", "The formation energy is relative to rhombohedral Bi, rhombohedral Sb and trigonal Se.", "Coordinates of k are in the reciprocal axes of the conventional cell."], "caution": "Some of these results are doubtful; see the notes after them.", "values": {"band_gap_eV": 1.46, "band_gap_with_spin_orbit_eV": null, "gap_type": null, "valence_top_at": "near k = (0, 0, 0.18)", "conduction_bottom_at": "near k = (0, 0, 0.18)", "gaps_to_the_conduction_edge_at_other_points_eV": {"near k = (0, 0.14, 0)": 1.57, "near k = (0.27, 0.29, 0)": 1.59, "zone-boundary point k = (0.5, 0, 0)": 1.76}, "bowing_at_this_x_eV": 0.15, "end_members_gaps_in_this_structure_eV": {"Sb2Se3": 1.45, "Bi2Se3": 1.54}, "mixing_energy_meV_per_atom": 0.9, "interaction_parameter_eV_per_shared_site": 0.009, "formation_energy_eV_per_atom": -0.357, "density_g_per_cm3": 6.69, "volume_Å3_per_atom": 28.2, "volume_above_vegards_law_percent": 0.3, "mean_nearest_neighbour_distances_Å": {"Sb–Se": 2.91, "Bi–Se": 2.95}}, "structure": {"cell": {"a": 12.017, "b": 4.058, "c": 11.565}, "sites": [[{"Sb": 0.5, "Bi": 0.5}, "4c", 0.0228, 0.25, 0.1702], [{"Sb": 0.5, "Bi": 0.5}, "4c", 0.3506, 0.25, 0.9604], ["Se", "4c", 0.0534, 0.25, 0.6317], ["Se", "4c", 0.2128, 0.25, 0.3038], ["Se", "4c", 0.3732, 0.25, 0.5526]], "relaxed_in": "r²SCAN+rVV10", "starting_structure": "one between the relaxed Sb2Se3 and Bi2Se3, both begun in the structure of Sb2Se3, which is a measured one from the Crystallography Open Database"}, "ground_state": {"method": "r²SCAN+rVV10", "program": "dft", "energy_above_hull_meV_per_atom": 6}, "notes_on_the_results": {"notes": ["The direct and indirect gaps are too close to tell which is the smaller.", "The gap with spin–orbit coupling has no value, since the coupling may have inverted r²SCAN+rVV10's bands, whose gap is 1.18 eV without it. Taken as it stands, the coupling's change of −0.37 eV would give 1.09 eV.", "Among measured and predicted phases the hull is of Bi2Se3 (R-3m) and another form of Sb2Se3 (Pnma), and lies 5 meV per atom below the end members in this structure, from which the mixing energy is taken.", "The structure is the supercell's average, in Sb2Se3's symmetry, and the atoms lie up to 0.15 Å from its sites. A learned potential took the relaxation's first steps, and DFT finished it.", "Another structure of this formula, one from the Materials Project in space group Pnma, lies 1 meV per atom below the crystal, which counts as a tie, and has nearly the same volume."]}, "run_times": {"this_property": ["r²SCAN+rVV10 single point, 2 runs (20 atoms): 16 s (12 k-points) and 2.4 min (20 k-points, spin-polarised) on 4 vCPUs.", "r²SCAN+rVV10 relaxation (20 atoms, 20 k-points, 9 steps): 46 s on 16 vCPUs (Intel Xeon).", "r²SCAN+rVV10 relaxation (20 atoms, 84 k-points, 6 steps): 5 s on one H100 GPU.", "r²SCAN+rVV10 single point with band energies, 3 runs (20 atoms, 20 k-points): from 31 s (bands at 41 k-points) to 59 s (bands at 37 k-points) on 4 vCPUs, summing to 2.2 min.", "r²SCAN+rVV10+SOC single point with band energies (20 atoms, 12 k-points, bands at 15 k-points): 2.5 min on 4 vCPUs (Intel Xeon Platinum 8375C).", "The learned potential PET-MAD, first guess at the structure, which DFT may not use (20 atoms): 19 s on 4 vCPUs (AMD EPYC).", "r²SCAN+rVV10 single point, 3 runs (20 atoms): from 22 s (32 k-points) to 36 s (20 k-points, spin-polarised) on 4 vCPUs (AMD EPYC), summing to 82 s.", "r²SCAN+rVV10 relaxation, 3 runs: from 15 s (20 atoms, 84 k-points, 2 steps) to 3.4 min (80 atoms, 2×2×2 k-mesh, 8 steps) on 16 vCPUs (AMD EPYC), summing to 4.1 min.", "r²SCAN+rVV10 single point with band energies, 5 runs: from 17 s (20 atoms, 20 k-points, bands at 22 k-points) to 57 s (80 atoms, 1 k-point, bands at 5 k-points) on 16 vCPUs (AMD EPYC), summing to 2.4 min.", "r²SCAN+rVV10 single point with band energies, 2 runs (20 atoms, 4 k-points, bands at 6 k-points): 18 to 20 s each on 4 vCPUs (AMD EPYC).", "The learned potential PET-MAD, relaxations of the shaken end members, with the choice of their supercell (80 atoms): 34 s on 4 vCPUs (Intel Xeon).", "HSE06 single point with band energies, 2 runs (20 atoms, 32 k-points, bands at 6 k-points): 35 to 50 s each on 32 vCPUs (AMD EPYC).", "HSE06 single point with band energies, 2 runs (20 atoms, 4 k-points, bands at 6 k-points): 80 to 95 s each on 16 vCPUs (AMD EPYC).", "icet and the learned potential PET-MAD, search for a special quasirandom structure, and its relaxation to start DFT from (80 atoms): 4.3 min on 4 vCPUs (AMD EPYC).", "r²SCAN+rVV10+SOC single point with band energies, 3 runs: from 16 s (20 atoms, 4 k-points, bands at 6 k-points) to 2.2 min (80 atoms, 1 k-point, bands at 1 k-point) on 16 vCPUs (AMD EPYC), summing to 2.8 min.", "HSE06 single point with unfolded bands (80 atoms, 1 k-point, bands at 4 k-points): 39 min on 32 vCPUs (AMD EPYC).", "Together these used 26 vCPU-hours and 5 s of an H100.", "Of these, the runs added for a random alloy's supercell (methods run: r²SCAN+rVV10, a learned potential, HSE06, r²SCAN+rVV10+SOC) used 26 vCPU-hours and 5 s of an H100.", "A calculation may also rest on runs that weren't added for it.", "Its runs, timed or not, include those on its pure end members."]}}